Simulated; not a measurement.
{"formula": "NiTiSnSe3", "space_group": "P2_1/m", "property": "orbital make-up of the electronic states", "method": {"name": "r²SCAN+rVV10, with Löwdin's projections of the states", "program": "our DFT code", "known_error": "In our tests on 61 crystals, our DFT code and VASP agreed within 0.05 eV on a centre and 1 point on a share nine times in ten, but another choice of orbitals often changes a share by 10 to 60% of itself, and typically moves a centre by 0.1 eV, or by 0.3 for an early metal's d and 0.7 for a metal's p."}, "notes": ["Our DFT code projects the states on free atoms' orbitals, made orthogonal by Löwdin's method, and our own script averages over energy, so counts and shares are approximate.", "A shell's centre is the mean energy of the middle 80% of its filled states, over all its element's atoms, and its marks are the means around their 10% and 90% points. Its count includes its share of the bonds, so a formally empty shell has one too.", "Energies are from the Fermi level, and states are counted down to −12 eV, or −17 for Ti 3d, Sn 5s, Sn 5p and Se 4p. A shell may have gaps between its marks, so its centre is a mean and needn't be a level. Weight in a distant band can pull a mark far out, and the centre too.", "Densities of states are of both spins, and are converged to about 5%, except beside narrow peaks and in dips. Those at the Fermi level are averaged over about 0.1 eV, so beside a steep edge they take in its tail.", "The rest of the states lies in shells that aren't named, such as most elements' outer s, or in no orbital, as between the atoms. Most metals' empty p shells aren't projected on, so their neighbours' counts and shares take in part of that weight.", "These states are calculated without spin–orbit coupling, which would split Se 4p and Sn 5p."], "caution": "The crystal's structure or ground state is in some doubt; see the notes after the results.", "values": {"filled_shells": {"Ni 3d": {"electrons_per_atom": 8.9, "centre_eV": -1.91, "lower_mark_eV": -4.0, "upper_mark_eV": -0.9}, "Ti 3d": {"electrons_per_atom": 2.7, "centre_eV": -3.04, "lower_mark_eV": -7.4, "upper_mark_eV": -0.9}, "Sn 5s": {"electrons_per_atom": 1.9, "centre_eV": -6.49, "lower_mark_eV": -9.3, "upper_mark_eV": -2.0}, "Sn 5p": {"electrons_per_atom": 1.9, "centre_eV": null, "lower_mark_eV": null, "upper_mark_eV": -1.2}, "Se 4p": {"electrons_per_atom": 4.5, "centre_eV": -3.88, "lower_mark_eV": -6.3, "upper_mark_eV": -1.5}}, "states_at_the_fermi_level_per_eV_per_atom": 0.13, "mean_states_per_eV_per_atom_in_ranges_from_the_fermi_level": {"−1.5 to 0 eV": 0.63, "−0.3 to 0 eV": 0.11, "0 to 0.3 eV": 0.33, "0 to 1.5 eV": 0.76}, "shares_at_the_fermi_level_percent": {"Ti 3d": 50, "Ni 3d": 22, "Se 4p": 21, "Sn 5p": 3, "Sn 5s": 1, "the rest": 4}, "states_at_the_fermi_level_per_eV_per_atom_of_its_element": {"Ni 3d": 0.16, "Ti 3d": 0.38, "Sn 5s": 0.007, "Sn 5p": 0.023, "Se 4p": 0.053}}, "structure": {"cell": {"a": 7.536, "b": 3.652, "c": 9.602, "beta": 108.52}, "sites": [["Ni", "2e", 0.0544, 0.25, 0.1168], ["Ti", "2e", 0.6804, 0.25, 0.6552], ["Sn", "2e", 0.1942, 0.25, 0.8285], ["Se", "2e", 0.0871, 0.25, 0.3681], ["Se", "2e", 0.5659, 0.25, 0.3661], ["Se", "2e", 0.7447, 0.25, 0.9269]], "relaxed_in": "r²SCAN+rVV10", "starting_structure": "a calculated one from the Alexandria database"}, "ground_state": {"method": "r²SCAN+rVV10", "program": "our DFT code", "energy_above_hull_meV_per_atom": 110, "magnetic_order": "none"}, "notes_on_the_results": {"notes": ["Part of Sn 5p lies far down, among the s bands, which pull its lower mark down to −12.1 eV, and can pull its centre too, which comes out at −4.44 eV, so neither is given as a value.", "Within 1.5 eV of the Fermi level the density of states, per eV and atom and averaged over about 0.1 eV, is highest (1.30) at +0.85 eV. It stays above half of that from +0.38 to +1.28 eV. Within 1.5 eV of the Fermi level it is lowest (0.094) at −0.05 eV.", "The remaining notes are on the crystal's structure and ground state.", "The ground state's bands, in r²SCAN+rVV10, touch or overlap only slightly, and that functional can close a real gap."]}, "run_times": {"this_property": ["Our DFT code, r²SCAN+rVV10 single point with density of states (12 atoms, 200 k-points, 1,296-point k-mesh for the density of states): 96 s on 16 vCPUs (Intel Xeon)."]}}